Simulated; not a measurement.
{"formula": "Ba2CaWN4", "space_group": "Fddd", "property": "a calculation that gave no result", "of": {"calculation": "a search for hops in a learned potential", "settings": {"ion": "N", "by": "interstitial"}}, "method": {"name": "a search for hops in a learned potential, for the crystal as relaxed in r²SCAN", "program": "UPET 0.3.1, and the DFT code"}, "notes": ["The remaining notes are on the crystal's structure and ground state.", "A real form can lie above another if it is made at high pressure or temperature. DFT can also misrank two forms, as r²SCAN puts rutile above anatase, and hcp Co above bcc.", "The gap in r²SCAN is typically 20 to 30% too narrow, by our tests."], "structure": {"origin_choice": 2, "cell": {"a": 10.842, "b": 11.998, "c": 17.967}, "sites": [["Ba", "16e", 0.3049, 0.125, 0.125], ["Ba", "16g", 0.125, 0.125, 0.5133], ["Ca", "16g", 0.125, 0.125, 0.2859], ["W", "16f", 0.125, 0.3825, 0.125], ["N", "32h", 0.0147, 0.0261, 0.3828], ["N", "32h", 0.1163, 0.2919, 0.2093]], "relaxed_in": "r²SCAN", "starting_structure": "a measured one from the Crystallography Open Database"}, "ground_state": {"method": "r²SCAN", "program": "dft", "energy_above_hull_meV_per_atom": 12, "magnetic_order": "none"}, "notes_on_the_results": {"notes": ["No barrier is given for interstitial N, since the search in the learned potential failed to reach the saddle of a hop that may decide the barrier, and a second search, in PET-OMat, gave no sound path either. So DFT had no sound path to calculate. The search ran in the learned potential PET-MAD, in a supercell of 64 atoms that repeats every 10.8 Å, with the crystal's lattice held. The interstitial and its saddles were then relaxed again in a cell of 256 atoms (16.2 Å), whose energies are given. The potential has no notion of charge. The interstitial can rest in several forms. Form A is at (0.08, 0.26, 0.05), with 1 W at 2.20 Å and 1 N at 1.34 Å. Form B, which is 0.06 eV higher, is at (0.39, 0.12, 0.49), with 1 W at 2.18 Å and 1 N at 1.37 Å. Form C, which is 0.36 eV higher, is at (0.07, 0.51, 0.56), with 1 W at 2.12 Å and 1 N at 1.35 Å. Form D, which is 0.63 eV higher, is at (0.00, 0.01, 0.66), with 1 W at 2.18 Å and 1 N at 1.31 Å. Form E, which is 0.57 eV higher, is at (0.00, 0.01, 0.59), with 1 N at 1.28 Å. Form F, which is 0.61 eV higher, is at (0.02, 0.28, 0.27), with 2 N at 1.45 to 1.52 Å. Energies are counted from the interstitial's lowest form. The interstitial's lowest hops are one from form A to form B, of 1.04 Å, with its saddle at 0.09 eV; one from form B to form C, in which 2 atoms move together, by 1.04 and 0.85 Å, at 0.42 eV; one from form A to form C, of 0.85 Å along ⟨221⟩, at 0.61 eV; one from form A to form F, of 1.52 Å, at 0.88 eV; one from form E to form D, of 0.88 Å along ⟨122⟩, at 0.89 eV. Of 80 candidate hops, 23 were followed to a saddle, and 8 of those proved to be several hops in a row. The search dropped 5 of the 80 beforehand, for lying over about 5 eV halfway or for sliding to another resting place. As the potential relaxes them, without DFT, the hops that it followed to a saddle cross the crystal along ⟨101⟩ at 2.23 eV, which is at best an upper limit. That figure doesn't count as a value. Halfway along, and roughly relaxed by the potential in the smaller cell, one hop whose saddle wasn't reached lies at 0.88 eV. The search broke down there, so that is no result. Its band had its highest image at 2.97 eV when given up, which is no result either. The search was then repeated with PET-OMat as the potential. As the potential relaxes them, without DFT, the hops that it followed to a saddle cross the crystal along ⟨011⟩ at 2.03 eV, which is at best an upper limit. That figure doesn't count as a value. Halfway along, and roughly relaxed by the potential in the smaller cell, 2 hops whose saddles weren't reached lie at 0.70 eV and 0.96 eV. The search broke down there, so that is no result. Their bands had their highest images at 10.47 eV and 9.10 eV when given up, which is no result either. Every barrier, place, length and energy here, but the perfect crystal's, comes from structures that the learned potential relaxed and DFT didn't. Fixed settings of the search for hops, unless a run says otherwise: BFGS relaxes the defect's forms to 0.015 eV/Å or for 150 steps, whichever comes first. Each hop is first relaxed halfway along, in up to 5 of the roomiest ways past the atoms in between. Only hops that may bear on a barrier, and a few more, get a band, by one of those ways. Another way gets one only if its middle lies below that band's top, so a lower way can be missed. A band starts with 5 to 9 images between its ends, and has springs of 1 eV/Å² and the improved tangent. FIRE moves it to 0.3 eV/Å or for 25 steps, and then, with its top image climbing and looser limits for the others, to 0.04 eV/Å or for 80 steps. A band that passes a resting place is split there. A top image that hasn't settled is then moved on its own, by BFGS. A hop is given up if its ends relax to other places, if over 0.12 eV/Å is left on its top image, or if an atom jumps over 2.2 Å between images. In a larger cell BFGS relaxes each form and saddle to 0.01 eV/Å or for 110 steps, with a saddle kept from moving along its unstable mode, or along its band if none is found. It counts as lost there if its fastest atom's distance to one of its 4 nearest neighbours changes by over 0.3 Å. Any band still running 120 minutes into the search is stopped, and so is any relaxation at 180 minutes. Fixed settings of the denser bands in PET-MAD: up to 12 hops that still have no saddle, and may decide the easiest path or the barrier that was asked for, get such bands from two starts, and keep the lower. Those have 7 to 35 images between their ends, whatever number the run has set, and springs of 5 eV/Å². FIRE moves them whole for up to 250 steps, and only then do their top images climb, by BFGS. They are given up 220 minutes into the search, and in this potential the search's other two limits on time are 180 minutes longer than usual. Within one search, any second potential only recalculates the energies, with no atom moved, and its figures aren't given here.", "The remaining notes are on the crystal's structure and ground state.", "The crystal lies 12 meV per atom above another structure of this formula, one built by analogy with a form of Ba₂CaMoN₄, in space group Pbca."]}, "run_times": {"this_calculation": ["The learned potential PET-MAD, relaxations and nudged elastic bands for an interstitial's hops, then single points of the smaller cell in PET-OMat (65 atoms, at least 23 paths, minima and saddles relaxed again with 257 atoms): 5.2 h on 16 vCPUs (AMD EPYC).", "The learned potential PET-OMat, relaxations and nudged elastic bands for an interstitial's hops, then single points of the smaller cell in PET-MAD (65 atoms, at least 20 paths, minima and saddles relaxed again with 257 atoms): 4.5 h on 16 vCPUs (AMD EPYC).", "Together these used 155 vCPU-hours."]}}